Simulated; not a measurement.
{"formula": "KV5S8", "space_group": "Cm", "property": "band gap and magnetic moments under pressure", "method": {"name": "r²SCAN, from cells of slightly less and more volume with the shape and atoms relaxed, at 0 K", "program": "dft", "known_error": "In our tests of r²SCAN on nine mostly stiff crystals without moments, the gap's dE/d ln V was on average 1.0 eV from the measured one and its dE/dP 7 meV per GPa, though a soft crystal's error per GPa can be many times that, and those tests say nothing of a magnet's slopes."}, "notes": ["The remaining notes are on the crystal's structure and ground state.", "r²SCAN can choose the wrong magnetic order, or give one to a crystal that really has none."], "caution": "Some of these results are doubtful; see the notes after them.", "structure": {"cell": {"a": 17.658, "b": 3.504, "c": 8.584, "beta": 105.26}, "sites": [["K", "2a", 0, 0, 0], ["V", "2a", 0.1521, 0, 0.4851], ["V", "2a", 0.2143, 0, 0.8561], ["V", "2a", 0.5082, 0, 0.4981], ["V", "2a", 0.792, 0, 0.1544], ["V", "2a", 0.8456, 0, 0.5263], ["S", "2a", 0.0771, 0, 0.6681], ["S", "2a", 0.2616, 0, 0.3439], ["S", "2a", 0.3403, 0, 0.0163], ["S", "2a", 0.4187, 0, 0.6813], ["S", "2a", 0.5866, 0, 0.3161], ["S", "2a", 0.6655, 0, 0.993], ["S", "2a", 0.7388, 0, 0.6634], ["S", "2a", 0.9266, 0, 0.3447]], "relaxed_in": "r²SCAN", "starting_structure": "a calculated one from the Materials Project"}, "values": {"gap_slope_with_pressure_meV_per_GPa": 0.0, "gap_slope_with_log_volume_eV": 0.0, "least_direct_gap_slope_with_log_volume_eV": 0.1, "log_moment_slope_with_log_volume": 0.45, "hydrostatic_bulk_modulus_GPa": 63.5}, "ground_state": {"method": "r²SCAN", "program": "dft", "energy_above_hull_meV_per_atom": 0, "band_gap_eV": 0.28, "magnetic_order": "ferrimagnetic"}, "notes_on_the_results": {"notes": ["With 1% less and more volume (steps of 0.01 in ln V), and the shape and atoms relaxed, in the same magnetic order, the pressure changes by +0.65 and −0.62 GPa, which is a bulk modulus of 63.5 GPa. Each 1% of volume changes a by 0.36%, b by 0.27% and c by 0.42%, and the angles too.", "The r²SCAN gap changes by 0 meV when squeezed and by 0 meV when stretched, so dE/d ln V is 0.00 eV and dE/dP is 0.0 meV per GPa.", "The least direct gap changes by −2 meV when squeezed and by 0 meV when stretched, so its dE/d ln V is 0.10 eV and its dE/dP is −1.5 meV per GPa. The two sides differ, so that slope is rough.", "The integral of the spin density's size, which is 0.78 μB per atom, changes by −0.46% when squeezed and by +0.45% when stretched, so d ln m/d ln V is 0.45. The net moment doesn't change.", "A slope of under 1 eV in the volume is within the method's error, so even its sign is unsure.", "The remaining notes are on the crystal's structure and ground state.", "The crystal's relaxation began in space group C2/m with 14 atoms in the primitive cell, and didn't keep that symmetry.", "Against the structure on which the magnetic orders were first compared, the lowest one's relaxation shifts atoms by up to 0.13 Å.", "Calculated moments can open a gap as narrow as this crystal's in one that is really a metal, as r²SCAN's do in TaSe₂, though a real gap may also be wider."]}, "run_times": {"this_property": ["r²SCAN relaxation in a fixed cell, 7 runs (14 atoms, 192 k-points, spin-polarised): from 31 s (1 step) to 91 s (6 steps) on 16 vCPUs (AMD EPYC), summing to 7.7 min.", "r²SCAN single point with band energies, 3 runs (14 atoms, 192 k-points, bands at 156 k-points, spin-polarised): 46 to 80 s each on 16 vCPUs (AMD EPYC), summing to 3.4 min.", "Together these used 3.0 vCPU-hours."]}}